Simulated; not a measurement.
{"formula": "CuAu", "space_group": "P4/mmm", "property": "surface energy and work function", "of": {"face": "(0 0 1)", "terminations": ["Cu, with Au at 1.77 Å beneath it as cut", "Au, with Cu at 1.77 Å beneath it as cut"]}, "method": {"name": "r²SCAN on a slab", "program": "dft", "known_error": "In our r²SCAN tests, work functions were 0.2 eV too low on average and up to 0.7 (37 faces of 16 crystals), and five elements' mean surface energies within 21% of measurement; compounds' are untested."}, "notes": ["The surface stress is rough: in our test on one face of a metal, it went from 0.8 to 1.9 N/m with the mesh and the thickness.", "The cut breaks 48.8 Cu–Au (2.69 Å) bonds per nm², for the two new faces together.", "The slab's two sides differ, so its energy and stress are their means, and any pair of numbers is in the order of the terminations.", "The slab is bare and stoichiometric. A learned potential (PET-OMat) chose its cut and starting positions, from which r²SCAN relaxed it, with its middle held. A reconstruction may have been missed, and no other thickness was tried.", "The values leave out spin–orbit coupling."], "values": {"mean_surface_energy_J_per_m2": 1.42, "work_function_eV": [4.27, 4.91], "mean_tensile_surface_stress_averaged_over_directions_N_per_m": 1.8, "outer_atoms_move_out_from_slab_middle_A": [{"Cu": -0.08}, {"Au": -0.04}]}, "structure": {"cell": {"a": 2.864, "c": 3.543}, "sites": [["Cu", "1a", 0, 0, 0], ["Au", "1d", 0.5, 0.5, 0.5]], "relaxed_in": "r²SCAN", "starting_structure": "a measured one from the Crystallography Open Database", "slab": {"atoms": 8, "thickness_A": 14.2, "surface_cell": {"a": 2.86, "b": 2.86, "gamma": 90.0}}}, "ground_state": {"method": "r²SCAN", "program": "dft", "energy_above_hull_meV_per_atom": 0, "magnetic_order": "none"}, "notes_on_the_results": {"notes": ["Another cut of this face gives 1.43 J/m²."]}, "run_times": {"this_property": ["The learned potential PET-OMat, first guess at the structure, which DFT may not use (2 atoms): 16 s on 4 vCPUs (Intel Xeon).", "The learned potential PET-OMat, screening and relaxations of candidate slabs, 3 runs (at most 112 atoms): from 15 s (1 face) to 78 s (12 faces) on 16 vCPUs (AMD EPYC), summing to 1.8 min.", "r²SCAN relaxation in a fixed cell, 5 runs (cell with vacuum): from 38 s (10 atoms, 143 k-points, 3 steps) to 2.4 min (16 atoms, 91 k-points, 8 steps) on 16 vCPUs, summing to 7.3 min.", "r²SCAN relaxation in a fixed cell (8 atoms, 169 k-points, cell with vacuum, 3 steps): 49 s on 4 vCPUs (AMD EPYC).", "r²SCAN single point, 4 runs (cell with vacuum): from 39 s (14 atoms, 228 k-points) to 50 s (20 atoms, 152 k-points) on 16 vCPUs, summing to 2.9 min.", "r²SCAN single point, 7 runs: from 6 s (2 atoms, 19×19×19 k-mesh) to 69 s (10 atoms, 304 k-points, cell with vacuum) on 4 vCPUs, summing to 3.2 min.", "Together these used 3.5 vCPU-hours.", "These runs were for 6 cuts of its faces together."]}}